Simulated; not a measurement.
{"formula": "Y4AuC2S", "space_group": "P-6m2", "property": "Bader charges", "method": {"name": "r²SCAN, with Bader's analysis of the density", "program": "our DFT code", "known_error": "In our tests on over 100 crystals, our DFT code's and VASP's mean charges of an element differed by 0.01 e in the median, and by about 0.3 e at most, in perchlorates, where our DFT code's match a calculation with all the electrons."}, "notes": ["Sites are numbered by element in the order of the structure's list, and are given only where an element's atoms differ by 0.05 e or more.", "A Bader charge is not an oxidation state: in a salt it's usually smaller, and in an alloy it also counts how the atoms share the space.", "Our own script averages the atoms' charges, and gives any maximum of the density on a bond between two like atoms of a non-metal or metalloid to those atoms.", "Electrons between the atoms, as in an electride, count as an atom's unless the density has a maximum there.", "The values leave out spin–orbit coupling."], "values": {"mean_charges_e": {"Y": 1.82, "Au": -1.21, "C": -2.29, "S": -1.48}, "charges_of_unlike_sites_e": {"Y1": 1.86, "Y2": 1.78}, "mean_basin_volumes_Å3": {"Y": 14.7, "Au": 31.2, "C": 20.9, "S": 27.0}}, "structure": {"cell": {"a": 3.707, "c": 13.335}, "sites": [["Y", "2g", 0, 0, 0.3596], ["Y", "2h", "1/3", "2/3", 0.1597], ["Au", "1a", 0, 0, 0], ["C", "2i", "2/3", "1/3", 0.2578], ["S", "1d", "1/3", "2/3", 0.5]], "relaxed_in": "r²SCAN", "starting_structure": "a calculated one from the Open Quantum Materials Database"}, "ground_state": {"method": "r²SCAN", "program": "our DFT code", "energy_above_hull_meV_per_atom": 57, "magnetic_order": "none"}, "run_times": {"this_property": ["Our DFT code, r²SCAN single point with Bader charges (8 atoms, 676 k-points): 18 s on 4 vCPUs (AMD EPYC)."]}}